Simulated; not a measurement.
{"material": "amorphous SiO₂/largely crystalline HfO₂ with an oxide layer of 75% Al and 25% Ge", "family": "dipole layers between amorphous silica and largely crystalline hafnia", "design": {"dopant": "Ge", "codopant": "Al", "share": 75}, "added_cations_1e14_per_cm2": {"Al": 5.44, "Ge": 1.81}, "method": "Learned potentials made this structure. NEP89 quenched the two films, and PET-MAD relaxed them, and then, with every mass set to 25 u, melted the middle of the stack at 5000 K, held it at 3200 K for 4.5 ps, cooled it to 1400 K in 9 ps and then to 100 K, and relaxed it. r²SCAN at 500 eV (PAW, Γ point, dipole correction) then relaxed it for up to 12 steps, towards 0.12 eV/Å. Atoms tagged 0 stayed where the potentials put them, and those tagged 2 moved as one body. The undoped stacks' and crystalline oxides' values were calculated beforehand in the DFT code, with the same PAW files. A threshold shift is the vacuum step of a blank, which is the same stack with a layer of HfO₂, less this stack's.", "check_against_measurements": "This method missed its check: for six elements, differences between mean shifts were 0.32 V off, where 0.25 was allowed and predicting no change gives 0.44. That supports a large change's direction, and not its size. The other quantities are unchecked. Measured with Al alone, in other stacks: +40 mV for each 10¹⁴/cm² (Suarez-Segovia et al., IEEE Electron Device Letters), and +0.12 V for 0.56 nm of its oxide (Zheng et al., IEEE Transactions on Electron Devices, 2022). No measured shift was compared for Ge.", "limits": "There is no silicon channel, gate metal or fixed charge, and the layer was put at the interface by hand. The potentials have no explicit long-range electrostatics. PET-MAD's energies favour large dipoles more than r²SCAN's do, so it probably exaggerates differences between layers. The slab's free faces can set its gap. The melt's height is fixed by an assumed volume for each oxide, which the added thickness mostly repeats.", "note": "This is one small glass. Its step scatters from glass to glass by 0.6 to 1.2 V, depending on the layer, so only the mean of many is a prediction. A state's shares are as the DFT code divides it among the atoms, and another division would give other shares.", "zero_of_the_shifts": "The blank only adds HfO₂ to HfO₂, which should shift nothing, yet its vacuum step lies 0.26 ± 0.05 V from that of the stack with no layer, for an unknown cause. So the zero of these shifts is unsure by about that much, and those from the blank were mostly more negative than the measured ones.", "threshold_shift_of_all_cells_V": {"mean": 0.224, "standard_error": 0.083, "cells": 125, "mean_from_the_stack_with_no_layer": 0.476}, "r2SCAN": {"vacuum_step_hafnia_less_silica_eV": -1.545, "slab_gap_eV": 3.952, "highest_filled_state_shares": {"O": 0.94, "Si": 0.01, "Hf": 0.02, "Al": 0.03, "Ge": 0.01}, "lowest_empty_state_shares": {"O": 0.59, "Si": 0.03, "Hf": 0.09, "Al": 0.13, "Ge": 0.16}, "threshold_shift_V": -0.157, "largest_force_left_eV_per_angstrom": 0.11, "dopants": {"Al": {"effective_coordination_number": 3.92, "oxygen_bond_angstrom": 1.773, "share_of_its_oxygens_on_Si": 0.33, "share_of_its_oxygens_on_Hf": 0.44}, "Ge": {"effective_coordination_number": 4.21, "oxygen_bond_angstrom": 1.811, "share_of_its_oxygens_on_Si": 0.22, "share_of_its_oxygens_on_Hf": 0.56}}, "Si_O_Si_bridges": 42, "oxygens_on_one_Si": 12, "O_O_bonds": 0}, "structure_from_the_learned_potentials": {"cell_angstrom": [10.5, 10.5, 29.0], "elements": "O O O O O Si Si Si Si O Si Si O O O O O O O O Si Si O O Si Si O O O O Si O O Si Si O O Si O O Si Si Si Si O Si O O O O O O Si Si O O O Si O O O O O Si O O O O O Si O O Hf O Hf Hf Hf Hf O O O O O O O O O O O Hf O O O O O O O O O O O O O O Hf Hf Hf O O O O O Hf Hf Hf O O O O O Hf Hf Hf Hf Hf Hf O Hf O Hf Hf O O O O O Hf Hf O O Hf O O O Al O O Al O O O O O O O Ge O Ge O O Al O Al Al Al", "tags": "011010011110010011100101011000111100001111111011100001110000000000111001221111211121211221222121121212211212212121211212122122221122111121222112111111111111111111111", "positions_angstrom": [[1.5, 6.109, 8.823], [9.939, 9.372, 12.127], [0.001, 6.551, 15.762], [9.453, 1.032, 5.496], [9.555, 2.025, 17.599], [4.208, 8.184, 6.501], [9.647, 2.476, 6.291], [6.936, 4.806, 12.191], [0.255, 7.991, 11.861], [4.559, 10.156, 11.455], [8.313, 4.452, 9.594], [3.072, 6.487, 8.69], [7.533, 4.379, 8.193], [8.805, 3.096, 10.337], [8.498, 3.562, 5.878], [2.8, 2.696, 7.815], [2.297, 1.459, 10.152], [0.875, 3.519, 10.745], [2.781, 5.729, 12.459], [9.347, 2.106, 7.854], [7.524, 4.675, 6.606], [9.988, 3.071, 11.463], [7.769, 8.031, 7.935], [1.944, 2.334, 12.773], [6.704, 9.218, 7.965], [0.0, 6.551, 9.089], [4.37, 7.688, 12.479], [3.265, 4.152, 5.731], [8.193, 6.123, 6.222], [9.105, 8.671, 5.695], [2.174, 2.672, 11.218], [5.496, 1.444, 13.454], [9.116, 0.27, 9.987], [6.613, 1.651, 12.286], [9.963, 10.041, 6.008], [0.976, 9.902, 5.488], [5.645, 8.907, 6.78], [2.952, 1.328, 8.68], [6.173, 1.444, 10.726], [3.549, 3.563, 11.175], [6.404, 8.76, 15.646], [3.148, 7.147, 11.673], [9.214, 0.253, 11.608], [3.947, 4.569, 12.381], [9.66, 5.221, 9.242], [2.338, 2.895, 6.259], [7.795, 0.497, 12.387], [3.594, 6.737, 10.185], [7.449, 5.224, 10.714], [3.351, 7.867, 7.854], [0.69, 3.065, 6.127], [9.98, 10.101, 7.63], [4.397, 5.188, 6.369], [5.33, 0.16, 10.146], [6.026, 9.336, 9.463], [5.378, 5.182, 12.154], [5.934, 4.643, 6.166], [2.359, 10.478, 6.103], [3.961, 5.355, 7.938], [3.424, 9.337, 5.681], [2.252, 0.192, 7.735], [2.692, 1.472, 5.509], [4.458, 0.77, 8.944], [8.807, 7.499, 6.828], [10.143, 7.243, 7.691], [4.354, 6.725, 5.754], [10.248, 7.409, 10.442], [10.101, 1.54, 11.98], [7.087, 3.201, 12.496], [9.003, 0.622, 8.411], [7.481, 0.161, 7.982], [1.863, 8.146, 11.728], [3.962, 4.992, 23.083], [5.112, 3.241, 23.508], [8.695, 8.773, 19.424], [5.5, 3.177, 18.178], [5.493, 6.549, 18.166], [0.412, 6.689, 17.893], [10.362, 3.251, 23.512], [2.09, 10.176, 19.77], [9.288, 6.552, 19.078], [1.504, 3.131, 19.88], [2.67, 3.249, 23.459], [6.811, 4.859, 17.889], [5.433, 4.993, 21.694], [6.785, 3.24, 19.883], [5.802, 2.772, 16.044], [5.432, 8.494, 21.691], [10.359, 10.25, 23.507], [2.859, 1.513, 19.396], [7.917, 10.248, 23.457], [7.959, 8.498, 21.5], [5.433, 1.496, 21.689], [1.106, 4.726, 17.962], [2.667, 10.246, 23.454], [7.833, 9.462, 17.819], [4.67, 1.124, 18.514], [2.711, 1.501, 21.499], [2.44, 7.75, 14.776], [2.71, 8.5, 21.495], [7.051, 1.676, 17.932], [5.109, 10.245, 23.504], [5.107, 6.743, 23.506], [8.622, 0.738, 15.341], [7.989, 2.293, 16.225], [1.298, 10.251, 21.981], [9.328, 5.204, 14.217], [7.96, 4.997, 21.502], [10.358, 6.747, 23.508], [0.1, 6.918, 13.156], [7.916, 6.751, 23.457], [8.78, 3.972, 15.57], [6.551, 3.245, 21.982], [8.399, 1.597, 19.434], [1.301, 3.251, 21.983], [10.158, 8.598, 17.909], [3.984, 6.585, 19.578], [7.962, 1.5, 21.501], [6.815, 10.343, 19.825], [7.919, 3.248, 23.459], [2.809, 4.912, 19.296], [3.96, 8.494, 23.08], [9.21, 8.498, 23.085], [8.054, 5.007, 19.46], [6.547, 6.745, 21.983], [9.213, 4.997, 23.086], [2.666, 6.75, 23.45], [3.965, 1.494, 23.083], [6.775, 6.714, 19.787], [9.281, 9.636, 16.301], [6.548, 10.246, 21.982], [0.182, 8.5, 21.695], [1.48, 6.768, 19.773], [3.199, 10.115, 16.708], [5.826, 7.462, 16.451], [9.742, 4.048, 12.714], [9.214, 1.5, 23.086], [2.964, 8.366, 19.339], [0.183, 1.504, 21.695], [2.711, 4.995, 21.497], [1.296, 6.749, 21.979], [4.867, 8.769, 18.693], [9.523, 10.484, 19.81], [0.182, 4.999, 21.693], [0.375, 3.083, 18.395], [1.272, 4.728, 14.513], [1.69, 1.886, 17.744], [4.985, 9.204, 12.788], [3.999, 3.267, 19.582], [8.022, 8.477, 15.388], [9.408, 3.477, 19.494], [7.642, 5.666, 13.356], [3.929, 3.828, 13.857], [0.835, 10.063, 15.837], [5.938, 10.128, 16.462], [5.862, 10.238, 18.231], [4.254, 4.904, 17.751], [1.309, 6.508, 14.506], [2.174, 7.722, 17.523], [2.924, 2.063, 15.287], [2.076, 0.871, 16.345], [5.815, 9.096, 14.208], [2.2, 8.845, 16.145], [2.228, 3.277, 14.179], [4.714, 2.362, 14.737]]}, "structure_after_r2SCAN": {"cell_angstrom": [10.5, 10.5, 29.0], "elements": "O O O O O Si Si Si Si O Si Si O O O O O O O O Si Si O O Si Si O O O O Si O O Si Si O O Si O O Si Si Si Si O Si O O O O O O Si Si O O O Si O O O O O Si O O O O O Si O O Hf O Hf Hf Hf Hf O O O O O O O O O O O Hf O O O O O O O O O O O O O O Hf Hf Hf O O O O O Hf Hf Hf O O O O O Hf Hf Hf Hf Hf Hf O Hf O Hf Hf O O O O O Hf Hf O O Hf O O O Al O O Al O O O O O O O Ge O Ge O O Al O Al Al Al", "tags": "011010011110010011100101011000111100001111111011100001110000000000111001221111211121211221222121121212211212212121211212122122221122111121222112111111111111111111111", "positions_angstrom": [[1.5, 6.109, 8.823], [9.962, 9.355, 12.102], [0.111, 6.491, 15.682], [9.453, 1.032, 5.496], [9.734, 1.872, 17.452], [4.208, 8.184, 6.501], [9.647, 2.476, 6.291], [6.948, 4.808, 12.16], [0.257, 7.968, 11.815], [4.601, 10.144, 11.447], [8.345, 4.431, 9.577], [3.072, 6.487, 8.69], [7.533, 4.379, 8.193], [8.814, 3.068, 10.325], [8.498, 3.562, 5.878], [2.8, 2.696, 7.815], [2.277, 1.438, 10.139], [0.883, 3.518, 10.755], [2.804, 5.73, 12.414], [9.347, 2.106, 7.854], [7.524, 4.675, 6.606], [9.992, 3.066, 11.456], [7.769, 8.031, 7.935], [2.009, 2.283, 12.74], [6.704, 9.218, 7.965], [-0.006, 6.524, 9.073], [4.343, 7.723, 12.504], [3.265, 4.152, 5.731], [8.193, 6.123, 6.222], [9.105, 8.671, 5.695], [2.184, 2.659, 11.193], [5.537, 1.371, 13.39], [9.155, 0.27, 9.978], [6.641, 1.634, 12.225], [9.963, 10.041, 6.008], [0.976, 9.902, 5.488], [5.645, 8.907, 6.78], [2.952, 1.328, 8.68], [6.201, 1.437, 10.668], [3.545, 3.567, 11.103], [6.654, 8.65, 15.487], [3.161, 7.167, 11.651], [9.252, 0.248, 11.596], [3.98, 4.576, 12.291], [9.698, 5.163, 9.182], [2.338, 2.895, 6.259], [7.822, 0.494, 12.336], [3.629, 6.746, 10.173], [7.544, 5.24, 10.718], [3.351, 7.867, 7.854], [0.69, 3.065, 6.127], [9.98, 10.101, 7.63], [4.397, 5.188, 6.369], [5.343, 0.152, 10.125], [6.025, 9.319, 9.454], [5.397, 5.205, 12.019], [5.934, 4.643, 6.166], [2.359, 10.478, 6.103], [3.961, 5.355, 7.938], [3.424, 9.337, 5.681], [2.252, 0.192, 7.735], [2.692, 1.472, 5.509], [4.458, 0.77, 8.944], [8.807, 7.499, 6.828], [10.143, 7.243, 7.691], [4.354, 6.725, 5.754], [10.199, 7.366, 10.427], [10.124, 1.542, 11.992], [7.06, 3.197, 12.458], [9.003, 0.622, 8.411], [7.481, 0.161, 7.982], [1.857, 8.134, 11.657], [4.154, 4.907, 22.932], [5.304, 3.156, 23.357], [8.871, 8.669, 19.279], [5.678, 3.107, 18.039], [5.682, 6.466, 18.012], [0.595, 6.618, 17.772], [10.553, 3.166, 23.361], [2.311, 10.089, 19.607], [9.488, 6.452, 18.962], [1.685, 3.04, 19.726], [2.861, 3.164, 23.308], [6.985, 4.782, 17.754], [5.624, 4.907, 21.543], [6.974, 3.153, 19.732], [5.957, 2.727, 15.915], [5.623, 8.409, 21.541], [10.55, 10.165, 23.356], [3.048, 1.433, 19.256], [8.108, 10.163, 23.306], [8.15, 8.413, 21.349], [5.624, 1.41, 21.538], [1.284, 4.641, 17.817], [2.859, 10.16, 23.304], [8.064, 9.496, 17.699], [4.835, 1.028, 18.342], [2.903, 1.416, 21.349], [2.521, 7.638, 14.646], [2.901, 8.414, 21.344], [7.211, 1.594, 17.778], [5.301, 10.159, 23.354], [5.298, 6.657, 23.356], [8.784, 0.666, 15.172], [8.151, 2.202, 16.078], [1.489, 10.165, 21.831], [9.329, 5.232, 14.182], [8.152, 4.911, 21.351], [10.549, 6.662, 23.357], [0.128, 6.883, 13.099], [8.107, 6.666, 23.307], [8.919, 3.92, 15.507], [6.742, 3.16, 21.831], [8.571, 1.464, 19.277], [1.492, 3.166, 21.833], [10.334, 8.514, 17.797], [4.186, 6.497, 19.443], [8.153, 1.415, 21.35], [6.965, 10.27, 19.676], [8.111, 3.163, 23.308], [2.997, 4.83, 19.14], [4.151, 8.408, 22.929], [9.402, 8.412, 22.934], [8.245, 4.909, 19.314], [6.738, 6.659, 21.832], [9.405, 4.912, 22.935], [2.857, 6.664, 23.3], [4.157, 1.409, 22.932], [6.978, 6.65, 19.623], [9.485, 9.604, 16.187], [6.74, 10.161, 21.831], [0.373, 8.414, 21.544], [1.684, 6.683, 19.626], [3.451, 10.044, 16.376], [6.08, 7.353, 16.292], [9.712, 4.073, 12.673], [9.405, 1.414, 22.936], [3.166, 8.271, 19.206], [0.375, 1.418, 21.545], [2.902, 4.909, 21.347], [1.487, 6.663, 21.828], [5.052, 8.684, 18.511], [9.692, 10.367, 19.733], [0.373, 4.913, 21.542], [0.556, 2.983, 18.24], [1.336, 4.649, 14.424], [1.871, 1.772, 17.609], [5.087, 9.191, 12.757], [4.183, 3.183, 19.433], [8.283, 8.366, 15.298], [9.586, 3.378, 19.313], [7.6, 5.635, 13.381], [4.02, 3.814, 13.754], [1.02, 10.0, 15.738], [6.165, 10.013, 16.289], [6.042, 10.165, 18.054], [4.422, 4.83, 17.603], [1.383, 6.41, 14.39], [2.35, 7.689, 17.389], [3.074, 2.056, 15.207], [2.281, 0.788, 16.194], [6.144, 8.959, 14.011], [2.386, 8.77, 15.982], [2.33, 3.241, 14.119], [4.822, 2.357, 14.643]]}, "run_times": ["melt and quench of 2 cells with the learned potential PET-MAD, 64 runs (165 atoms): 2,256 to 6,742 s each on 4 vCPUs (AMD EPYC, Intel Xeon).", "r²SCAN relaxation, 128 runs (165 atoms): 96 to 715 s each on 16 vCPUs (AMD EPYC, Intel Xeon).", "HSE06 single point, 4 runs (165 atoms): 383 to 537 s each on 16 vCPUs (AMD EPYC)."]}